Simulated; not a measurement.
{"formula": "Ta4MoCr", "space_group": "P4/mmm", "property": "plasma frequency and Fermi velocity", "method": {"name": "r²SCAN", "program": "The DFT code and BoltzTraP2 26.3.1", "known_error": "In our tests on 28 metals, its plasma frequencies missed the measured ones by 13% in the median and were mostly too high, most of all in the magnets Fe and FeSn, at 1.7 and 2.6 times the measured."}, "notes": ["BoltzTraP2 interpolated the bands from 288 irreducible k-points. The sums over the Fermi surface are at 300 K, without spin–orbit coupling. The plasma frequency is Drude's, unscreened. All electrons are taken to have one mean free path λ, which isn't calculated. Correlations that make electrons heavier are left out.", "These are the figures of the magnetic order that is given, and can change much with that order.", "The remaining notes are on the crystal's structure and ground state.", "r²SCAN puts the magnetic metals Cr, Fe and Co too low in energy beside many of their compounds, so one that has been made can seem unstable, most of all where that element is among its competing phases.", "r²SCAN can give a metal moments that are too large, or that the real one lacks, and can choose the wrong order."], "caution": "The crystal's structure or ground state is in some doubt; see the notes after the results.", "structure": {"cell": {"a": 3.186, "c": 9.766}, "sites": [["Ta", "2g", 0, 0, 0.3472], ["Ta", "2h", 0.5, 0.5, 0.1624], ["Mo", "1a", 0, 0, 0], ["Cr", "1d", 0.5, 0.5, 0.5]], "relaxed_in": "r²SCAN", "starting_structure": "a calculated one from the Alexandria database"}, "values": {"plasma_frequency_eV": 5.86, "rms_fermi_velocity_1e5_m_per_s": 5.2, "resistivity_times_mean_free_path_1e-16_ohm_m2": 7.91, "lowest_plasma_frequency_eV": 3.3, "highest_plasma_frequency_eV": 6.79, "resistivity_times_mean_free_path_along_best_axis_1e-16_ohm_m2": 5.85, "resistivity_times_mean_free_path_along_worst_axis_1e-16_ohm_m2": 27.0}, "ground_state": {"method": "r²SCAN", "program": "dft", "energy_above_hull_meV_per_atom": 44, "magnetic_order": "antiferromagnetic", "kind_of_order_is_decided_in_this_method": false}, "notes_on_the_results": {"notes": ["The plasma frequency is 6.79 eV in the ab plane and 3.30 along c, with a root mean square of 5.86. On their own k-mesh, these sums have 0.80 states per eV and atom at the Fermi level.", "The resistivity times λ is 5.85 × 10⁻¹⁶ Ω m² in the ab plane and 27.0 along c, with a harmonic mean of 7.91.", "The remaining notes are on the crystal's structure and ground state.", "The magnetic order is undecided, since the lowest states are too close to rank with confidence."]}, "run_times": {"this_property": ["r²SCAN single point with band energies, 5 runs (12 atoms, 484 k-points, spin-polarised): from 21 s (bands at 57 k-points) to 48 s (bands at 320 k-points) on 16 vCPUs (AMD EPYC), summing to 2.8 min.", "BoltzTraP2, band interpolation and Boltzmann transport, 3 runs (12 atoms, 32 bands): from 12 s (57 irreducible k-points) to 15 s (126 irreducible k-points) on 4 vCPUs (AMD EPYC), summing to 41 s.", "Together these used 48 vCPU-minutes."]}}